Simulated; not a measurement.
{"formula": "Ca3Te2", "space_group": "R-3m", "property": "optical response and colour of a metal", "method": {"name": "r²SCAN+rVV10", "program": "dft", "known_error": "In our tests on 21 metals, its reflectance near 633 nm missed the measured one by 4 percentage points in the median, but by 19 to 28 in copper, TiN and AuAl₂, and in an earlier test by 38 in VN."}, "notes": ["The spectrum is that of independent particles, without local fields or spin–orbit coupling. The free electrons' damping isn't calculated, but taken as 0.1 eV. The transitions between bands are smeared by 0.1 eV, and their lifetimes, which would smooth peaks and dips, are left out.", "A reflectance is a flat surface's at normal incidence, and the colour is that of its mirror reflection in daylight. They and ε are means over polarisations. The film is free-standing and has that mean ε, and the sunlight is AM1.5G. The sphere is far smaller than the wavelength, and a value for a range is a mean over photon energy. The dip is the lowest clear local minimum from 390 to 750 nm, and its place is only rough.", "Local fields would change ε most for light polarised perpendicular to its layers.", "The lowest plasmon is taken as the first energy at which ε₁ rises through zero with an ε₂ under 2, or under 5 if that zero is sharp. The strongest peak of energy loss can lie far higher."], "structure": {"cell": {"a": 4.385, "c": 32.318}, "sites": [["Ca", "3a", 0, 0, 0], ["Ca", "6c", 0, 0, 0.2171], ["Te", "6c", 0, 0, 0.3913]], "relaxed_in": "r²SCAN+rVV10", "starting_structure": "a calculated one from the Alexandria database"}, "values": {"unscreened_plasma_energy_of_free_electrons_eV": 1.76, "least_unscreened_plasma_energy_over_polarisations_eV": 0.56, "polarisation_of_plasmon_and_onset": "across c", "lowest_plasmon_eV": 1.32, "interband_onset_eV": null, "width_of_clear_window_above_plasmon_eV": 1.67, "reflectance_percent": {"450 nm": 17, "550 nm": 20, "633 nm": 18, "650 nm": 17}, "permittivity_at_633_nm": {"ε1": 5.3, "ε2": 3.5}, "dip_in_reflectance": {"wavelength_nm": 490, "reflectance_percent": 15}, "interband_ε2": {"0.5 eV": 11, "0.75 eV": 4.4, "1 eV": 2.5, "1.25 eV": 2.0, "1.5 eV": 1.8, "2 eV": 3.9, "3 eV": 1.4, "5 eV": 5.8}, "colour_CIELAB": {"L*": 50, "a*": 3, "b*": 3, "C*": 5}, "sunlight_absorbed_by_an_opaque_piece_percent": 73, "daylight_through_a_10_nm_film_percent": 75, "width_of_hyperbolic_range_eV": 0.84, "absorption_of_a_small_sphere_in_water_um2_per_um3": {"400 to 700 nm": 6.1, "700 to 1350 nm": 14}, "mean_interband_ε2_from_800_to_2500_nm": 3.5}, "ground_state": {"method": "r²SCAN+rVV10", "program": "dft", "energy_above_hull_meV_per_atom": 101, "magnetic_order": "none"}, "notes_on_the_results": {"notes": ["The free electrons' plasma energy is 1.76 eV (2.1 across c and 0.6 along c). The plasmon is given for light polarised across c, where the crystal conducts best. With the transitions between bands, the lowest plasmon lies at 1.32 eV, where that polarisation's ε₁ rises through zero and ε₂, with the free electrons' part, is 1.0. By axis, the lowest plasmons are: 1.32 eV across c and 6.95 eV (a zero at 2.29 eV is too damped) along c.", "Up to 8 eV, the mean ε₂ of the transitions between bands has local peaks of 4.5 at 2.1 eV and 8.0 at 3.9 eV. For light polarised across c, the ε₂ of the transitions between bands is already over 1 at 0.3 eV, the lowest energy that is looked at, so no onset is given. But it falls under 1 higher up. Counting only energies below 5 eV, it stays there longest from 1.21 eV, and that stretch ends at 2.98 eV. It stays under 1 from the plasmon up to 2.98 eV, which is a clear window of 1.67 eV.", "At 633 nm, by axis, ε is 3.5 + 0.83i across c and 9.0 + 8.9i along c. Depending on the polarisation, it reflects 10% across c and 35% along c, a contrast of 25 points.", "Between 0.5 and 5 eV, a small sphere of it in water absorbs with its most prominent peak at 1.05 eV, where its cross-section for each volume is 43 μm² per μm³ and ε is −3.3 + 1.8i for the polarisation that absorbs most. The sphere's plasmon needs ε₁ near −3.5 and a small ε₂.", "From 0.35 eV to 1.19 eV the crystal is hyperbolic: ε₁ is negative for one polarisation and positive for another, and in both larger in size than ε₂. The loss matters least at 1.08 eV, where ε is −2.8 + 1.7i across c and 7.1 + 4.3i along c. Its lower end is set by the negative ε₁, and just beyond it ε is −56 + 57i across c. Its upper end is set by the negative ε₁, and just beyond it ε is −1.2 + 1.3i across c."]}, "run_times": {"this_property": ["r²SCAN+rVV10 single point with independent-particle optics (5 atoms, 432 k-points, 95 bands, k·p interpolation between the k-points): 88 s on 4 vCPUs (Intel Xeon)."]}}